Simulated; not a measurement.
{"formula": "CsSbF6", "space_group": "R-3", "property": "point defect", "of": {"defect": "Mo on Sb's site"}, "method": {"name": "HSE06 supercell at one k-point, with the atoms held where r²SCAN left them after a search in PBEsol, and corrected for its size", "program": "VASP 6.6.1, with our DFT code for the band gap and the permittivities, and pydefect 0.10.1 for the correction"}, "notes": ["Charges from +1 to −3 were calculated, in a supercell of 48 atoms whose images lie 9.5 Å apart. There, at one mean-value k-point, away from Γ, VASP relaxed 19 defect structures with PBEsol, and then, with r²SCAN, the best at each charge that the defect held. A relaxation stops, often at its first step in the second functional, once it is predicted to gain under 4 meV more in the first or 8 meV in the second, and that gain is counted. One that runs out of steps may have up to 50 meV left. The size correction (after Kumagai and Oba) uses a static permittivity of 4.6 to 4.8 by axis.", "The remaining notes are on the crystal's structure and ground state.", "The gap of a halide in r²SCAN is typically 25 to 35% too narrow, by our tests."], "caution": "Some of these results are doubtful; see the notes after them.", "structure": {"cell": {"a": 7.867, "c": 8.088}, "sites": [["Cs", "3a", 0, 0, 0], ["Sb", "3b", 0, 0, 0.5], ["F", "18f", 0.051, 0.2156, 0.6376]], "relaxed_in": "r²SCAN", "starting_structure": "a measured one from the Crystallography Open Database"}, "values": {"stable_charges": null, "transition_levels": null}, "ground_state": {"method": "r²SCAN", "program": "our DFT code", "energy_above_hull_meV_per_atom": 0, "magnetic_order": "none"}, "notes_on_the_results": {"notes": ["VASP then ran HSE06 on five of the defect's structures and on the perfect cell, with the atoms held. Those are the states that were stable in r²SCAN or might become so, with any other spin that lay lowest in PBEsol but that neither of the two could hold, and the hybrid hasn't tested any other charge. The valence-band top is the perfect cell's highest level, moved by r²SCAN's step from its k-point to the true top, and the gap of 7.9 eV is HSE06's by our DFT code. These values leave out spin–orbit coupling, which hardly changes the ground state's gap.", "Its levels in HSE06 aren't settled, since not every run finished soundly.", "Counting from the valence-band top, the study from r²SCAN's energies, in the same gap, has (+1/0) at 4.18 eV; (0/−1) at 6.71 eV.", "These further numbers aren't settled. By HSE06's own states, at +1, 0, −1 and −3, (+1/0) lies 3.83 eV above the valence-band top, and (0/−1) lies 1.38 eV below the conduction-band bottom."], "on_the_method": {"known_error": "Twenty donors' levels were 0.13 eV from measured ones on average, but the eight deeper than 0.1 eV were 0.3 off and the worst 1.2."}}, "run_times": {"this_property": ["Our DFT code, r²SCAN single point (8 atoms, 81 k-points): 8 s on 4 vCPUs (Intel Xeon).", "Our DFT code, HSE06 single point with band energies (8 atoms, 54 k-points, bands at 1 k-point): 19 s on 16 vCPUs (AMD EPYC).", "Our DFT code, r²SCAN single point with band energies (8 atoms, 128 k-points, bands at 4 k-points): 13 s on 4 vCPUs (Intel Xeon).", "Our DFT code, r²SCAN DFPT Γ-point phonons, permittivity and Born charges with their ground state (8 atoms, 81 k-points, further k-points of its own for the field's response): 20 s on 16 vCPUs (AMD EPYC).", "pydefect, finite-size charge corrections, 24 runs: 1 to 3 s each on 4 vCPUs, summing to 51 s.", "Its runs, timed or not, include those on the perfect crystal, and the semilocal search for the defect's structures."]}}